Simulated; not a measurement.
{"formula": "ZrGeO4", "space_group": "I4_1/a", "property": "pair of antisites", "of": {"defect": "Ge and Zr on each other's sites", "charge": 0}, "method": {"name": "r²SCAN supercell, relaxed in a fixed cell", "program": "dft", "known_error": "It wasn't checked against measurement; in seven tests a larger cell changed it by up to 0.34 eV, and may change it by more where the two atoms aren't neighbours or leave their sites."}, "notes": ["Two nearby atoms of unlike elements, from among Ge and Zr, were exchanged in a supercell of 108 atoms that repeats every 10.6 Å, and all atoms were relaxed in the fixed cell.", "Only the neutral defect was calculated, though in a crystal with a gap a charged one may cost less.", "The remaining notes are on the crystal's structure and ground state.", "The gap in r²SCAN is typically 20 to 30% too narrow, by our tests."], "structure": {"origin_choice": 2, "cell": {"a": 4.873, "c": 10.594}, "sites": [["Zr", "4a", 0, 0.25, 0.125], ["Ge", "4b", 0, 0.25, 0.625], ["O", "16f", 0.1721, 0.0165, 0.2934]], "relaxed_in": "r²SCAN", "starting_structure": "a measured one from the Crystallography Open Database"}, "values": {"energy_to_exchange_two_nearby_atoms_eV": 2.75}, "ground_state": {"method": "r²SCAN", "program": "dft", "energy_above_hull_meV_per_atom": 0, "magnetic_order": "none"}, "notes_on_the_results": {"notes": ["The cheapest pair is Ge–Zr (3.45 Å), whose exchange takes 2.75 eV.", "The mean distance to the atoms that were nearest to each site goes from 1.77 to 2.01 Å with Zr on Ge's site and from 2.21 to 2.16 Å with Ge on Zr's site. The distances that shorten by 0.4 Å or more, to under 3.6 Å, are 1 O–O from 3.27 to 2.83 Å and 1 O–O from 3.92 to 3.16 Å.", "The crystal's gap in r²SCAN is 4.60 eV, and the swap leaves no level deep in it, and no free electrons or holes. Its empty levels lie down to about 0.3 eV under the conduction band.", "A learned potential (PET-OMat) gave DFT its first guesses, and found no other low minimum by pushing the atoms around this pair, leaving aside any in which it goes back. Also relaxed: Ge–Zr (3.60 Å), 0.42 eV higher."]}, "run_times": {"this_property": ["The learned potential PET-OMat, relaxations of a supercell with an antisite pair (108 atoms, 2 defect positions): 92 s on 16 vCPUs (AMD EPYC).", "r²SCAN relaxation in a fixed cell, 3 runs (108 atoms, 4 k-points): from 98 s (5 steps) to 2.0 min (6 steps) on 16 vCPUs (AMD EPYC), summing to 5.5 min.", "r²SCAN single point, 5 runs (108 atoms): from 72 s (4 k-points, spin-polarised) to 97 s (3×3×3 k-mesh) on 16 vCPUs (AMD EPYC), summing to 7.0 min.", "r²SCAN single point, 2 runs (12 atoms): 2 s (36 k-points) and 5 s (243 k-points) on 4 vCPUs (AMD EPYC).", "Together these used 3.7 vCPU-hours.", "Its runs, timed or not, include those on the perfect crystal."]}}